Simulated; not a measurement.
{"formula": "BaZnCl4", "space_group": "Pbcn", "property": "lattice thermal conductivity", "of": {"temperature_K": 600}, "method": {"name": "the phonons' Boltzmann equation with three-phonon, four-phonon and isotope scattering, and wave-like tunnelling between branches, on forces from r²SCAN+rVV10", "program": "The DFT code, phono3py 4.13 and FourPhonon 1.3, with our own scripts for the force constants", "known_error": "In our tests near 300 K, some in PBEsol, crystals that were too anharmonic for this method or had imaginary modes came out at 0.3 to 4 times the measured value."}, "notes": ["An element's sites are numbered in the order in which the structure lists them.", "Wavevectors q are in the reciprocal axes of the conventional cell.", "The remaining notes are on the crystal's structure and ground state.", "The gap of a halide in r²SCAN+rVV10 is typically 25 to 35% too narrow, by our tests."], "caution": "Some of these results are doubtful; see the notes after them.", "structure": {"cell": {"a": 6.487, "b": 15.28, "c": 6.755}, "sites": [["Ba", "4c", 0, 0.1291, 0.25], ["Zn", "4c", 0, 0.3897, 0.25], ["Cl", "8d", 0.1425, 0.299, 0.0189], ["Cl", "8d", 0.2458, 0.037, 0.9071]], "relaxed_in": "r²SCAN+rVV10", "starting_structure": "a measured one from the Crystallography Open Database"}, "values": {"conductivity_W_per_m_K": null}, "ground_state": {"method": "r²SCAN+rVV10", "program": "dft", "energy_above_hull_meV_per_atom": 0, "magnetic_order": "none"}, "notes_on_the_results": {"notes": ["The conductivity isn't settled, since in displacements as large as thermal motion's at 600 K the cubic forces are 35.9% of the harmonic ones, and we trust force constants of the lattice at rest only up to 30%. The fitted force constants give no imaginary phonon.", "Its phonons' widths are on average 12.8% of their frequencies, where we trust this perturbation theory only up to 8%. Without four-phonon scattering, whose calculated rates are unsure once they are so high, the mean width would be 7.7%. The solution itself came to 0.43 W/(m K), as a mean over directions. That and the figures below may be far off, and count as no values. In our tests, crystals that were too anharmonic mostly came out at 0.4 to 0.9 times their measured conductivities, but CuI at 4 times. The force constants were fitted to the forces in 58 randomly displaced supercells, with Born charges found by perturbation theory with r²SCAN.", "By direction, the solution came to 0.54 W/(m K) along a, 0.40 along b and 0.36 along c.", "The heat capacity is 1.46 MJ/(m³ K). In displacements as large as classical thermal motion's, the cubic forces are 36% of the harmonic ones. The strongest bonds set that figure, which says little of a loosely held atom. Over all the modes, most of which carry little heat, the phonons' widths are on average 12.8% of their frequencies, and would be 7.7% without four-phonon scattering. Four-phonon collisions make 31% of the scattering of those that carry the heat.", "Half of the heat is carried by phonons below 28 cm⁻¹, and nine tenths below 93, in a spectrum that reaches 320 and whose widest gap runs from 216 to 268. Half is carried by free paths of over 3.9 nm, in modes that hold 0.83% of the heat capacity. Half is carried by phonons that are faster than 1.5 km/s, and half by those that live longer than 2.3 ps. These medians follow whichever modes still carry the heat, so more scattering can raise them.", "By frequency, in steps of 20 cm⁻¹ from zero, the shares of the heat are 31, 36, 13, 7, 4, 2, 1, 1 and 1%, with 5% above 180. By branch, counted from the lowest at each wavevector, the first 6 carry 26, 25, 9, 4, 5 and 2%, and the other 66 together 28%.", "These are the 8 modes with the largest shares of the heat on this mesh of 243 wavevectors, each with its number of equivalent wavevectors, its frequency, speed and lifetime, and their joint share: branch 3 at q = (1/9, 0, 0), ×2, 21 cm⁻¹, 3.6 km/s, 6.6 ps, 3.7%; branch 1 at q = (1/9, 0, 0), ×2, 11 cm⁻¹, 2.0 km/s, 21 ps, 3.5%; branch 2 at q = (1/9, 0, 0), ×2, 13 cm⁻¹, 2.1 km/s, 17 ps, 3.4%; branch 2 at q = (1/9, 1/3, 1/9), ×8, 21 cm⁻¹, 1.8 km/s, 5.9 ps, 3.0%; branch 2 at q = (0, 0, 1/9), ×2, 12 cm⁻¹, 2.1 km/s, 16 ps, 2.8%; branch 1 at q = (1/9, 1/3, 0), ×4, 17 cm⁻¹, 1.7 km/s, 9.6 ps, 2.6%; branch 2 at q = (1/9, 0, 1/9), ×4, 14 cm⁻¹, 1.7 km/s, 9.3 ps, 2.1%; branch 1 at q = (0, 0, 1/9), ×2, 9 cm⁻¹, 1.6 km/s, 20 ps, 2.1%. The modes nearest Γ also stand for the longer waves that the mesh misses, so their shares, and those of the lowest frequencies, depend on the mesh. The four-phonon rates are sampled at random, so the lifetime and share of a mode that is scattered mostly that way can be far off.", "It would be 27% higher without four-phonon scattering, the same with one isotope of each element, and the same by relaxation times, which treat every collision as resisting the flow. Tunnelling between modes gives 55% of it, or 0.24 W/(m K), which is left out of the shares of the heat above. Our own correction for the longest sound waves, which phono3py's mesh samples poorly, gives 7% of the conductivity. In grains of 100 nm, whose walls scatter every phonon, it is 0.41 W/(m K), or 95% as much. That includes 0.24 W/(m K) of tunnelling, which was calculated again with the walls' scattering added to the modes' widths. Of the heat in those grains, tunnelling aside, half is carried below 31 cm⁻¹ and nine tenths below 99, and the lowest three branches carry 57%. With tunnelling, the conductivity within such a grain is 0.51 W/(m K) along a, 0.39 along b and 0.34 along c. Tunnelling isn't calculated again for the mean values without four-phonon scattering and with one isotope of each element, but is held at 0.24 W/(m K).", "By the fitted force constants, the lowest optical mode at Γ is 26 cm⁻¹, with 57% of its kinetic energy on Cl (34% on Cl1 and 24% on Cl2) and 39% on Ba; and the lowest mode of the waves that double the cell, at q = (0, 1/2, 0), is 17 cm⁻¹, moving the atoms mostly along c, with 49% of its kinetic energy on Ba, 33% on Cl (18% on Cl2 and 15% on Cl1) and 18% on Zn. Under 40 cm⁻¹ the fit can be off by tens of cm⁻¹, and can hide a weak instability. A mode can be low because its atoms are heavy, so these shares needn't show which atom is held most loosely.", "At 600 K its phonons are strongly damped. Heat then also shifts their frequencies, which is left out, and can change the value by a third or more.", "A separate calculation of its harmonic spectrum, by frozen waves, found no imaginary mode at its own wavevectors."]}, "run_times": {"this_property": ["Drawing of randomly displaced supercells: 2 s on 4 vCPUs (AMD EPYC).", "r²SCAN+rVV10 single point, 62 runs: from 8 s (72 atoms, 2 k-points) to 42 s (120 atoms, 4 k-points) on 16 vCPUs (AMD EPYC), summing to 17 min.", "r²SCAN DFPT permittivity and Born charges with their ground state (24 atoms, 18 k-points, further k-points of its own for the field's response): 21 s on 16 vCPUs (AMD EPYC).", "phono3py and FourPhonon, phonon Boltzmann transport with three-phonon scattering and randomly sampled four-phonon processes, after a fit of force constants to given forces (24 atoms, 243 three-phonon q-points): 5.5 min on 16 vCPUs (AMD EPYC).", "Together these used 6.0 vCPU-hours."]}}